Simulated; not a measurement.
{"series": "MoCl* → Mo* + Cl* on tetragonal MoSi₂(112)", "what_changes": "the layer that covers the face", "about": "These values are gathered from the members' own records, and the series may have further members that aren't given here. A pair of members is compared in the methods that have both. The methods disagree on it if two put it in opposite orders, each by more than any stated margin, and it's otherwise too close to tell if one is within that margin. Signs are counted likewise. A percentage is null where the mean size is within the margin. Agreement between methods doesn't show that they're right.", "quantities": [{"quantity": "the top above the reactants, in eV", "methods_and_checks": ["Plane-wave PAW DFT. rev-vdW-DF2 made the structures and vibrations, from starts that learned potentials proposed, and r²SCAN+rVV10, optB88-vdW and RPBE are single points on those structures. optB88-vdW is close kin to rev-vdW-DF2, so their agreement shows little. RPBE has no dispersion, so it binds large fragments too weakly, to the slab and to each other. A star marks what is adsorbed. Energies are electronic, with no zero-point energy unless they say so. PET-MAD ran with D3 dispersion. A covered cell keeps its whole layer, and no barrier to getting through that is counted. Against 15 barriers of small molecules on Ru, Rh, Ir and NiAl, derived from measurements (three are those of functionals that match molecular beams, one of them RPBE), the mean absolute error was 0.41 eV (46% of the mean size) in rev-vdW-DF2, 0.50 (55%) in r²SCAN+rVV10, 0.35 (39%) in optB88-vdW and 0.16 (18%) in RPBE. On average rev-vdW-DF2 put the 7 from the gas 0.56 eV (77%) too low, the 5 splittings on the surface 0.29 eV (31%) too low and the 3 recombinations 0.28 eV (22%) too high. In rev-vdW-DF2, 29 differences between them of over 0.2 eV (0.87 on average) were 58% off, and 86% had the right sign. So rev-vdW-DF2 missed our pass mark (0.2 eV and 25%, with differences under 50% off and 85% right in sign). RPBE met it. Trends between faces are barely tested. No measured case had a halogen, a precursor or a large ligand, or was on Mo or a silicide. That check is of clean faces. Among spectators only two values were checked, water's binding among O on Ru and CO's barrier to burning among O on Rh (with 0.44 of a layer, against the measured 0.5), and the mean absolute error was 0.18 eV (20% of the mean size) in rev-vdW-DF2, 0.33 (37%) in r²SCAN+rVV10, 0.18 (21%) in optB88-vdW and 0.27 (30%) in RPBE. These are too few for a pass."], "members": [{"member": "none", "rev-vdW-DF2": 1.07, "r²SCAN+rVV10": 1.17, "optB88-vdW": 1.07, "RPBE": 1.15}, {"member": "Si*, 9 in the cell, or 7.3 a nm²", "note": "Its own record lists doubts. ", "rev-vdW-DF2": 0.29, "r²SCAN+rVV10": 0.22, "optB88-vdW": 0.34, "RPBE": 0.37}, {"member": "O*, 15 in the cell, or 12.1 a nm²", "note": "Its own record lists doubts. ", "rev-vdW-DF2": 0.11, "r²SCAN+rVV10": 0.11, "optB88-vdW": 0.09, "RPBE": 0.05}], "agreement": {"margin": 0.05, "all methods but RPBE": {"on_each_member's_sign": {"agree": 3, "disagree": 0}, "on_each_pair's_order": {"agree": 3, "disagree": 0}}, "all methods": {"on_each_member's_sign": {"agree": 2, "disagree": 0, "too_close_to_tell": 1}, "on_each_pair's_order": {"agree": 3, "disagree": 0}}, "r²SCAN+rVV10 against rev-vdW-DF2": {"on_each_member's_sign": {"agree": 3, "disagree": 0}, "on_each_pair's_order": {"agree": 3, "disagree": 0}, "mean_difference": 0.01, "mean_absolute_difference_as_percent_of_the_mean_size": 11.6, "mean_absolute_difference_in_changes_between_members_as_percent_of_their_mean_size": 17.7}, "optB88-vdW against rev-vdW-DF2": {"on_each_member's_sign": {"agree": 3, "disagree": 0}, "on_each_pair's_order": {"agree": 3, "disagree": 0}, "mean_difference": 0.01, "mean_absolute_difference_as_percent_of_the_mean_size": 4.8, "mean_absolute_difference_in_changes_between_members_as_percent_of_their_mean_size": 7.3}, "RPBE against rev-vdW-DF2": {"on_each_member's_sign": {"agree": 2, "disagree": 0, "too_close_to_tell": 1}, "on_each_pair's_order": {"agree": 3, "disagree": 0}, "mean_difference": 0.0333, "mean_absolute_difference_as_percent_of_the_mean_size": 15.0, "mean_absolute_difference_in_changes_between_members_as_percent_of_their_mean_size": 14.6}}}]}